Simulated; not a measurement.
{"property": "adsorption energy", "adsorbate": "Zr(NEtMe)4", "adsorbate_name": "tetrakis(ethylmethylamido)zirconium", "adsorbate_formula": "C12H32N4Zr", "surface": "a free sheet of graphene", "series": ["Adsorption of compounds of Zr on a free sheet of graphene, changing the ligands", "Adsorption of Zr(NEtMe)4 on layered materials, changing the material"], "definition": "The energy of the slab with one adsorbate, less those of the relaxed clean slab and the free adsorbate, so that a negative one means binding. It has no zero-point, thermal or spin–orbit term.", "method": "Plane-wave PAW DFT, with a dipole correction and Gaussian smearing of 0.2 eV, extrapolated to none. r²SCAN+rVV10 relaxed the slabs at a cutoff of 570 eV with a shifted 3×3 mesh. rev-vdW-DF2 and RPBE-D3 are self-consistent single points on those structures, at 510 eV. D3 is the dftd3 library's, with zero damping for RPBE. The free adsorbate is in a box, at Γ with 0.01 eV of smearing, relaxed from a conformer that the learned potential OrbMol chose. The DFT code's cutoffs are the middle of a smooth edge, and its single points have its search for lower electronic states. The slab's runs have no spin.", "slab": "The sheet has the bulk crystal's lattice, and one atom is held so that it can't drift. Its cell has 50 C, and one adsorbate on one side, which is 0.77 per nm².", "search": "The learned potential PET-MAD with D3 and another learned potential proposed poses from 240 starts and 48 further moves. DFT took a few steps in 8 trials, and went on to relax 3. The search was for the whole molecule, and didn't look for its reactions, whose products may lie much lower. Starts were put in contact, so a barrier may lie between the gas and a structure here.", "known_errors": "Against 9 measured energies of hydrocarbons, N₂ and CO on graphite or graphene, r²SCAN+rVV10 passed our check. It missed them by 0.01 eV on average (3% of their mean), and changes between like cases by 0.02 eV (7%). The other methods' errors in the energies were 6% in rev-vdW-DF2 and 6% in RPBE-D3. None of those adsorbates had Zr, so this case counts as unchecked. In 76 adsorptions of molecules on silicon and, less often, its oxide and nitride, mostly weak ones, the mean differences from our values corrected to CCSD(T) were 8% (0.05 eV) for r²SCAN+rVV10, 10% for rev-vdW-DF2, 12% for ωB97M-V, 15% for RPBE-D3 and 17% for HSE06-D3. In 70 random cases, two searches that were at least as thorough as this one differed by over 0.05 eV in five (by up to 1.2 eV, or about 50%), and in a sixth only one of them found a minimum with the molecule whole. So a lower structure is missed in a few per cent or more. In 25 cases, 1.3 to 2 times the area moved the energy by 0.02 eV on average (1%), and 0.19 at most. In 27 cases on nine crystalline faces, a slab half as thick again moved it by 0.01 eV on average (1%) and 0.08 at most, but on rutile TiO₂(110) the thickness moved it by up to 0.3 eV (12%).", "adsorption_energy_eV": {"r²SCAN+rVV10": -0.78, "rev-vdW-DF2": -0.74, "RPBE-D3": -0.79}, "agreement": "The 3 functionals agree on the sign. They span 0.05 eV, or 6% of r²SCAN+rVV10's value.", "log10_of_the_desorption_rate_per_s": {"about": "Only an estimate, which takes the binding energy for the barrier. Its prefactor of 1e16 per second is assumed, and could be off by two or three powers of ten. Each 0.1 eV of error in the energy is about another, and r²SCAN+rVV10 mostly binds too strongly, so the true rate is probably higher, and may lie outside the range. A reaction may come first.", "150 °C": {"r²SCAN+rVV10": 7, "range_over_the_functionals": [7, 7]}, "300 °C": {"r²SCAN+rVV10": 9, "range_over_the_functionals": [9, 9]}}, "in_r²SCAN+rVV10": {"geometry": {"about": "A bond here is a distance within 0.4 Å of the sum of two covalent radii, or 0.3 Å with H.", "binding": "No atom of it is within bonding distance of the surface, and it has no ordinary hydrogen bond.", "pair_that_comes_nearest_to_a_bond_ang": {"adsorbate H to surface C": 2.68}, "height_of_its_lowest_C_over_the_outermost_C_ang": 3.26, "its_most_changed_bonds_free_and_adsorbed_ang": {"Zr–N": [[2.063, 2.08], [2.054, 2.049], [2.076, 2.072], [2.072, 2.072]]}, "largest_move_in_the_slab_but_for_H_ang": {"C": 0.05}, "shortest_distance_to_its_periodic_images_ang": 3.96}, "parts_of_the_energy_eV": {"straining_the_slab": 0.0, "straining_the_adsorbate": 0.07, "between_its_periodic_images_without_the_slab": -0.03, "joining_the_two_in_those_shapes": -0.82}, "rVV10's_term_within_the_whole_eV": -0.63, "bader_charges_e": {"net_on_the_adsorbate's_atoms": 0.01}, "dipole_of_the_free_adsorbate_debye": 0.41, "work_function_clean_and_covered_eV": [4.27, 4.13], "other_relaxed_structures": [{"binding": "No atom of it is within bonding distance of the surface, and it has no ordinary hydrogen bond.", "energy_from_the_same_zero_eV": -0.75}], "structure": {"about": "In Å, from the slab's nearest atom, with z along the outward normal.", "cell_ang": [[12.274, 0.0, 0.0], [-6.137, 10.629, 0.0], [0.0, 0.0, 24.0]], "adsorbate": ["Zr -0.25 1.09 4.74", "C 3.65 1.97 4.15", "C 2.38 2.06 3.29", "N 1.18 2.42 4.02", "C 1.11 3.84 4.30", "H 3.85 2.91 4.66", "H 3.55 1.19 4.90", "H 4.52 1.74 3.52", "H 2.23 1.09 2.81", "H 2.55 2.78 2.48", "H 0.23 4.07 4.91", "H 1.99 4.20 4.87", "H 1.05 4.44 3.38", "C 2.15 -2.33 5.74", "C 0.70 -1.88 5.64", "N 0.47 -0.83 4.67", "C 0.74 -1.21 3.30", "H 2.80 -1.49 5.98", "H 2.50 -2.78 4.81", "H 2.26 -3.08 6.53", "H 0.07 -2.75 5.39", "H 0.36 -1.52 6.62", "H 1.80 -1.38 3.08", "H 0.40 -0.42 2.61", "H 0.19 -2.12 3.02", "C 1.63 1.58 7.39", "C 0.17 1.78 7.79", "N -0.75 1.55 6.70", "C -2.12 1.72 7.15", "H 1.92 2.29 6.61", "H 1.79 0.57 7.00", "H 2.29 1.72 8.25", "H -0.07 1.10 8.62", "H 0.04 2.80 8.19", "H -2.82 1.54 6.34", "H -2.30 2.74 7.52", "H -2.36 1.04 7.97", "C -2.85 -1.03 3.56", "C -3.20 0.44 3.52", "N -2.08 1.31 3.80", "C -2.44 2.70 3.60", "H -3.73 -1.65 3.37", "H -2.44 -1.32 4.54", "H -2.09 -1.28 2.81", "H -4.02 0.65 4.23", "H -3.62 0.68 2.53", "H -3.28 3.00 4.25", "H -2.74 2.91 2.57", "H -1.60 3.37 3.83"], "nearest_atoms_of_the_slab": ["C 0.00 0.00 0.00", "C 1.23 -0.71 0.00", "C -3.68 3.54 0.03", "C 3.68 2.13 0.00", "C 3.68 3.54 0.02", "C -3.68 2.13 0.02", "C 2.46 1.42 -0.01", "C -2.45 0.00 0.02", "C -3.68 -0.71 0.03", "C -2.45 1.42 0.02", "C 2.46 4.25 0.03", "C -2.45 4.25 0.04", "C 1.23 2.13 0.00", "C -4.91 0.00 0.03", "C 1.23 3.54 0.02", "C -4.91 1.42 0.02", "C -1.23 -0.71 0.02", "C -1.23 3.54 0.04", "C 2.46 0.00 0.00", "C -1.23 -2.13 0.03", "C -1.23 2.13 0.02", "C 0.00 -2.83 0.03", "C 1.23 -2.13 0.03", "C -2.45 -2.83 0.04", "C 0.00 1.42 0.01", "C -3.68 -2.13 0.04", "C 2.46 -2.83 0.04", "C 0.00 4.25 0.04"]}}, "orbital_levels_from_the_vacuum_eV": {"about": "An empty level within 1.2 eV of the vacuum is left out.", "r²SCAN+rVV10": {"free_adsorbate": {"highest_filled": -4.65}}}, "runs_below": "They are those on the slab with its adsorbate, and any that ran out of memory. The references' had like inputs, and are left out with their warnings. The first steps were stopped after six on purpose, which the DFT code can call a failure.", "run_times": ["relaxations with a learned potential, and not DFT (99 atoms): 41 s on one shared H100.", "search for poses with the learned potential PET-MAD-S 1.6.0 and D3 (99 atoms): 1,821 s on 16 vCPUs (AMD EPYC).", "r²SCAN+rVV10 first steps from several poses in the DFT code, 2 runs (99 atoms): 2,082 to 2,086 s each on 8 vCPUs (Intel Xeon).", "r²SCAN+rVV10 relaxation, 3 runs (99 atoms): 380 to 1,316 s each on 8 vCPUs (Intel Xeon).", "r²SCAN+rVV10 single point, 3 runs (99 atoms): 172 to 257 s each on 8 vCPUs (AMD EPYC, Intel Xeon).", "rev-vdW-DF2 and RPBE single points (99 atoms): 74 s on 8 vCPUs (Intel Xeon)."]}